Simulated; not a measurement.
{"formula": "Na3Cr3SnO8", "space_group": "R-3m", "property": "refractive index and optical absorption", "method": {"name": "r²SCAN+U by independent particles, moved to HSE06's gap, without excitons, local fields, phonons or spin–orbit coupling", "program": "dft", "known_error": "We have no test on magnets, and in our tests on 54 other crystals with direct gaps over 1.2 eV, it missed the refractive index measured below the gap by 3% on average."}, "notes": ["In a magnet one shift for all transitions is crude, and those within an ion's own shell, which colour many such crystals, are missing. Its magnetic order, with its orbitals, has less symmetry than the given structure, and so adds to any difference between polarisations. Domains, or warmth, would average that part out.", "The onsets share the error of HSE06's gap. In our tests on 44 magnetic insulators of 3d metals, HSE06 missed the measured gap, mostly an edge of absorption, by 0.7 eV on average, and was usually too wide.", "The remaining notes are on the crystal's structure and ground state.", "In our tests on oxides, the gap in r²SCAN with a U missed measured ones by 0.5 eV on average, and was about as often too wide as too narrow.", "r²SCAN+U can choose the wrong magnetic order, or give one to a crystal that really has none."], "caution": "Some of these results are doubtful; see the notes after them.", "structure": {"cell": {"a": 6.028, "c": 16.262}, "sites": [["Na", "9d", 0.5, 0, 0.5], ["Cr", "9e", 0.5, 0, 0], ["Sn", "3a", 0, 0, 0], ["O", "6c", 0, 0, 0.2692], ["O", "18h", 0.1644, 0.8356, 0.6015]], "relaxed_in": "r²SCAN+U (U = 1 eV on Cr)", "starting_structure": "a calculated one from the Alexandria database"}, "values": {"refractive_index_at_long_wavelengths": 1.89, "electronic_permittivity": 3.57, "refractive_index_at_589_nm": 1.93, "refractive_index_at_589_nm_by_polarisation": {"across c": 1.98, "along c": 1.81}, "birefringence_at_long_wavelengths": 0.152, "birefringence_at_589_nm": 0.166, "abbe_number": 35, "onset_of_direct_absorption_at_1_per_μm_eV": 5.02, "onset_above_band_gap_eV": 0.31, "onset_of_direct_absorption_at_10_per_μm_eV": 5.33, "direct_absorption_at_589_nm_per_μm": 0, "efficiency_of_an_ideal_solar_cell_0.5_μm_thick_by_direct_absorption_percent": 0.0}, "ground_state": {"method": "r²SCAN+U", "program": "dft", "energy_above_hull_meV_per_atom": 45, "magnetic_order": "antiferromagnetic"}, "notes_on_the_results": {"notes": ["Every transition is moved up by 1.50 eV, which makes the least direct gap 4.90 eV, as in HSE06. The band gap in HSE06 is 4.71 eV, and without phonons nothing is absorbed between the two.", "The transition across r²SCAN+U's least direct gap is forbidden or nearly so: its Kane energy 2|p|²/m is under 0.01 eV. The first transition at that point whose mean Kane energy is 1 eV or more lies 1.52 eV higher.", "The polarisations' onsets lie close together: their spread, from where one reaches 1 per μm to where all do, is 0.06 eV.", "Up to 12 eV, the mean ε₂, smoothed by 0.1 eV, has peaks of 1.4 at 5.6 eV, 5.8 at 7.9 eV and 5.6 at 8.4 eV.", "The order of its spins splits polarisations that the given structure makes alike, so the spread of the onsets is unsure, and the birefringence may owe something to that order.", "The remaining notes are on the crystal's structure and ground state.", "In its magnetic order, a distortion shifts atoms by up to 0.01 Å, which is averaged out in the structure that is given."]}, "run_times": {"this_property": ["HSE06 single point with band energies (30 atoms, 18 k-points, bands at 5 k-points, spin-polarised): 2.6 min on 16 vCPUs (Intel Xeon).", "r²SCAN+U single point with independent-particle optics (30 atoms, 108 k-points, 240 bands, k·p interpolation between the k-points, spin-polarised): 3.1 min on 16 vCPUs (Intel Xeon).", "r²SCAN+U single point with independent-particle optics (30 atoms, 108 k-points, 1 k-point for the optics, 74 empty bands, spin-polarised): 2.5 min on 16 vCPUs (Intel Xeon).", "Together these used 2.2 vCPU-hours."]}}